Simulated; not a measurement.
{"formula": "KBr", "space_group": "Fm-3m", "property": "refractive index and optical absorption", "method": {"name": "r²SCAN+rVV10 by independent particles, moved to HSE06's gap, without excitons, local fields, phonons or spin–orbit coupling", "program": "dft", "known_error": "In our tests on 54 crystals with direct gaps over 1.2 eV, it missed the refractive index measured below the gap by 3% on average, while Abbe numbers were about a quarter too high, and absorption near the edge was often only half the measured."}, "notes": ["The onsets rest on HSE06's gap, which is too narrow in such halides, and leave out excitons, which lower a real edge and so take back part of that error. In our tests on five, that gap lay from 1.5 eV under the measured edge of absorption to 0.3 above it.", "The remaining notes are on the crystal's structure and ground state.", "The gap of a halide in r²SCAN+rVV10 is typically 25 to 35% too narrow, by our tests."], "caution": "Some of these results are doubtful; see the notes after them.", "structure": {"cell": {"a": 6.54}, "sites": [["K", "4a", 0, 0, 0], ["Br", "4b", 0.5, 0.5, 0.5]], "relaxed_in": "r²SCAN+rVV10", "starting_structure": "a measured one from the Crystallography Open Database"}, "values": {"refractive_index_at_long_wavelengths": 1.61, "electronic_permittivity": 2.59, "refractive_index_at_589_nm": 1.63, "abbe_number": 39, "onset_of_direct_absorption_at_1_per_μm_eV": 5.69, "onset_above_band_gap_eV": 0.01, "onset_of_direct_absorption_at_10_per_μm_eV": 6.42, "direct_absorption_at_589_nm_per_μm": 0, "efficiency_of_an_ideal_solar_cell_0.5_μm_thick_by_direct_absorption_percent": 0.0}, "measured": ["The measured optical gap is 6.7 eV, at an unstated temperature, from the lowest absorption peak, taken here to be of the form with space group Fm-3m (quoted by Onishi and Fu, arXiv:2406.06783, 2024).", "The measured electronic permittivity is 2.34 (quoted by Onishi and Fu, arXiv:2406.06783, 2024).", "The measured refractive index is 1.539, for light of 1,701 nm, at 22 °C, on a single crystal (quoted by Ballard et al., University of Michigan Report 2389-11-S, 1959).", "A measured optical gap includes the effect of vibrations, which usually narrow it, by as much as 1 eV in the widest gaps. The exciton's binding lowers it too, and only some calculations include that. It can lie above a calculated one where the gap is indirect or forbidden, or where it is read from a Tauc plot, which depends on the kind of transition that is assumed.", "An index that is measured with visible or near-infrared light lies above its long-wavelength limit, and the more so the nearer the light is to the gap.", "Measured: electronic permittivity 2.33 (NaCl type).", "Measured: electronic permittivity 2.3 (NaCl type, infrared reflectivity oscillator fit).", "Measured: electronic permittivity 2.33 (rock-salt, square of optical refractive index).", "Measured: refractive index 1.5 (at 2500 nm).", "Measured: refractive index 1.56 (at 632 nm).", "Measured: refractive index 1.56 (at 587.6 nm, 295 K)."], "ground_state": {"method": "r²SCAN+rVV10", "program": "dft", "energy_above_hull_meV_per_atom": 0, "magnetic_order": "none"}, "notes_on_the_results": {"notes": ["Every transition is moved up by 0.63 eV, which makes the least direct gap 5.68 eV, as in HSE06. That is also its band gap.", "The transition across r²SCAN+rVV10's least direct gap, at Γ, is allowed: its Kane energy 2|p|²/m is 7.78 eV, as a mean over polarisations. That is summed over the 3 transitions within about 0.03 eV of the lowest.", "Up to 13 eV, the mean ε₂, smoothed, has peaks of 4.8 at 8.2 eV and 5.3 at 10.7 eV.", "Spin–orbit coupling, which is left out, narrows the least direct gap by 0.17 eV, and may move the onsets by as much.", "The remaining notes are on the crystal's structure and ground state.", "Learned potentials relaxed some other structures of this formula and put them higher, and DFT didn't calculate them, so one may still be lower."]}, "run_times": {"this_property": ["HSE06 single point (2 atoms, 4×4×4 k-mesh): 4 s on 16 vCPUs (AMD EPYC).", "r²SCAN+rVV10 single point with independent-particle optics, 2 runs (2 atoms, 6×6×6 k-mesh): 4 s (1 k-point for the optics, 8 empty bands) and 7 s (13 empty bands) on 4 vCPUs (AMD EPYC).", "Together these used 1.8 vCPU-minutes."]}}